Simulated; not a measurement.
{"formula": "Pd5SnP", "space_group": "P4/mmm", "property": "plasma frequency and Fermi velocity", "method": {"name": "r²SCAN", "program": "The DFT code and BoltzTraP2 26.3.1", "known_error": "In our tests on 28 metals, its plasma frequencies missed the measured ones by 13% in the median and were mostly too high, most of all in the magnets Fe and FeSn, at 1.7 and 2.6 times the measured."}, "notes": ["BoltzTraP2 interpolated the bands from 450 irreducible k-points. The sums over the Fermi surface are at 300 K, without spin–orbit coupling. The plasma frequency is Drude's, unscreened. All electrons are taken to have one mean free path λ, which isn't calculated. Correlations that make electrons heavier are left out."], "values": {"plasma_frequency_eV": 4.61, "rms_fermi_velocity_1e5_m_per_s": 5.36, "resistivity_times_mean_free_path_1e-16_ohm_m2": 14.2, "lowest_plasma_frequency_eV": 4.46, "highest_plasma_frequency_eV": 4.89, "resistivity_times_mean_free_path_along_best_axis_1e-16_ohm_m2": 14.1, "resistivity_times_mean_free_path_along_worst_axis_1e-16_ohm_m2": 14.3}, "structure": {"cell": {"a": 3.963, "c": 6.955}, "sites": [["Pd", "1a", 0, 0, 0], ["Pd", "4i", 0, 0.5, 0.2988], ["Sn", "1c", 0.5, 0.5, 0], ["P", "1b", 0, 0, 0.5]], "relaxed_in": "r²SCAN", "starting_structure": "a calculated one from the Materials Project"}, "ground_state": {"method": "r²SCAN", "program": "dft", "energy_above_hull_meV_per_atom": 0, "magnetic_order": "none"}, "notes_on_the_results": {"notes": ["The plasma frequency is 4.46 eV in the ab plane and 4.89 along c, with a root mean square of 4.61.", "The resistivity times λ is 14.3 × 10⁻¹⁶ Ω m² in the ab plane and 14.1 along c, with a harmonic mean of 14.2."]}, "run_times": {"this_property": ["r²SCAN single point with band energies, 2 runs (7 atoms, 392 k-points): 8 s (bands at 75 k-points) and 12 s (bands at 192 k-points) on 4 vCPUs (AMD EPYC).", "r²SCAN single point with band energies, 3 runs (7 atoms, 392 k-points): from 9 s (bands at 320 k-points) to 11 s (bands at 450 k-points) on 16 vCPUs, summing to 30 s.", "BoltzTraP2, band interpolation and Boltzmann transport, 3 runs (7 atoms, 5 bands): from 8 s (192 irreducible k-points) to 12 s (450 irreducible k-points) on 4 vCPUs (AMD EPYC), summing to 29 s.", "Together these used 11 vCPU-minutes."]}}